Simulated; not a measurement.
{"formula": "Tl2TeBr6", "space_group": "P4/mnc", "property": "relaxed structure and ground state", "method": {"name": "BLYP", "program": "dft", "in_general": "The crystal is relaxed with density functional theory in a plane-wave PAW code, using BLYP, a GGA functional, with spin. DFT starts from a learned potential's guess (PET-MAD or PET-OMat) where that lies near the starting structure, and from the starting structure too where the guess goes far. A few collinear magnetic orders are tried wherever a moment survives, and the relaxation keeps the starting symmetry unless such an order lowers it. All this is at 0 K, for perfectly ordered crystals, without zero-point energy, spin–orbit coupling, a Hubbard U or long-range dispersion forces.", "caveats": ["Spin–orbit coupling, which is left out, may narrow this gap. In our tests on 202 insulators with thallium, pooled over methods from PBE and r²SCAN to hybrids and G₀W₀, it took 0.15 eV off the gap in the median, and up to 1.0."]}, "structure": {"cell": {"a": 8.037, "c": 11.544}, "sites": [["Tl", "4d", 0, 0.5, 0.25], ["Te", "2a", 0, 0, 0], ["Br", "4e", 0, 0, 0.2415], ["Br", "8h", 0.1713, 0.3024, 0]], "relaxed_in": "BLYP", "starting_structure": "a measured one from the Crystallography Open Database", "before_relaxation": {"space_group": "P4/mnc", "cell": {"a": 7.468, "c": 10.682}, "sites": [["Tl", "4d", 0, 0.5, 0.25], ["Te", "2a", 0, 0, 0], ["Br", "4e", 0, 0, 0.255], ["Br", "8h", 0.2292, 0.2883, 0]]}}, "values": {"volume_Å3_per_atom": 41.42, "density_g_per_cm3": 4.52, "formation_energy_eV_per_atom": -0.648, "band_gap_eV": 2.27, "least_direct_gap_eV": 2.42, "magnetic_order": "none"}, "measured": ["Measured at an unlisted temperature: a = 7.468 Å and c = 10.682 Å (Journal of Alloys and Compounds 367, 115, 2004; COD 1533512). The relaxed volume is 25.2% larger. In the measured cell, the relaxed fractional coordinates put the farthest atom 0.45 Å from its measured place."], "notes_on_the_results": {"notes": ["Relaxed Tl₂TeBr₆: space group P4/mnc, 18 atoms in the primitive cell, 41.42 Å³ per atom, 4.52 g/cm³", "Neighbours: Tl has 8 Br (4 at 3.57 and 4 at 4.02 Å) [4 more Br at 4.61 Å]. Te has 6 Br at 2.79 Å [TeBr₆ octahedron]. Br1 has 1 Te at 2.79 Å and 4 Tl at 4.02 Å. Br2 has 1 Te at 2.79 Å and 2 Tl at 3.57 Å.", "DFT ends in this structure both from the starting structure and from a learned potential's guess.", "Formation energy: −0.648 eV per atom, from hcp Tl (space group P6_3/mmc), trigonal Te (space group P3_121) and solid Br₂ (space group Cmce).", "Magnetism: no moments survive from a start with parallel spins.", "Band gap (BLYP): 2.27 eV, indirect, from Γ to R. The least direct gap is 2.42 eV, at a point near k = (0.39, 0, 0.33). Spin–orbit coupling, which is left out, may narrow this gap. In our tests on 202 insulators with thallium, pooled over methods from PBE and r²SCAN to hybrids and G₀W₀, it took 0.15 eV off the gap in the median, and up to 1.0. Here k is in the reciprocal axes of the conventional cell."]}, "run_times": {"this_calculation": ["BLYP single point, 2 runs (18 atoms, spin-polarised): 19 s (3×3×3 k-mesh) and 25 s (18 k-points) on 4 vCPUs (Intel Xeon).", "BLYP relaxation, 4 runs (18 atoms): from 11 s (8 k-points, 2 steps) to 36 s (18 k-points, 8 steps) on 4 vCPUs (Intel Xeon), summing to 88 s.", "BLYP relaxation (18 atoms, 64 k-points, 2 steps): 8 s on 16 vCPUs (Intel Xeon).", "BLYP single point with band energies (18 atoms, 18 k-points, bands at 26 k-points): 41 s on 4 vCPUs (Intel Xeon).", "BLYP single point with band energies (18 atoms, 18 k-points, bands at 29 k-points): 7 s on 16 vCPUs (Intel Xeon).", "Together these used 16 vCPU-minutes."]}}